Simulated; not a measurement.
{"formula": "C4H8CdCl2N8", "space_group": "P2_1/c", "property": "effective masses", "method": {"name": "r²SCAN+rVV10 without spin–orbit coupling or phonons, as the bare bands' conductivity masses, averaged over each edge's carriers at 300 K", "program": "The DFT code and BoltzTraP2 26.3.1", "known_error": "In our tests against HSE06 with spin–orbit coupling, r²SCAN's mean masses were 8% off for the electrons of 12 semiconductors and 13% off for the holes of nine, which were mostly too light."}, "notes": ["A carrier's mass is the harmonic mean over directions.", "The distance to the next band is the least at one k-point, among the states within 0.1 eV of the edge.", "Coordinates of k are in the reciprocal axes of the conventional cell.", "The remaining notes are on the crystal's structure and ground state.", "The gap in r²SCAN+rVV10 is typically 20 to 30% too narrow, by our tests."], "structure": {"cell": {"a": 3.719, "b": 8.299, "c": 17.045, "beta": 100.04}, "sites": [["Cd", "2a", 0, 0, 0], ["C", "4e", 0.0055, -0.0156, 0.1921], ["C", "4e", 0.1967, 0.015, 0.6875], ["N", "4e", 0.0484, 0.5577, 0.2448], ["N", "4e", 0.0828, 0.567, 0.6329], ["N", "4e", 0.2319, 0.5729, 0.1242], ["N", "4e", 0.3088, 0.1674, 0.6929], ["H", "4e", 0.1769, 0.6928, 0.1237], ["H", "4e", 0.2251, 0.2406, 0.7339], ["H", "4e", 0.3491, 0.5266, 0.0801], ["H", "4e", 0.3931, 0.2199, 0.6453], ["Cl", "4e", 0.4782, 0.7221, 0.4754]], "relaxed_in": "r²SCAN+rVV10", "starting_structure": "a measured one from the Crystallography Open Database"}, "values": {"electron_mass_mₑ": 0.97, "electron_masses_by_direction_mₑ": {"at 4° from c": 0.81, "at 4° from the normal to the bc plane": 0.91, "along b": 1.3}, "electron_density_of_states_mass_mₑ": 0.93, "effective_density_of_conduction_states_at_300_K_per_cm3": 2.3e+19, "conduction_bottom_at": "Γ", "distance_to_the_next_conduction_band_eV": 0.13, "hole_mass_mₑ": 2.7, "hole_masses_by_direction_mₑ": {"at 3° from c": 1.4, "along b": 3.4, "at 3° from the normal to the bc plane": 8.8}, "hole_density_of_states_mass_mₑ": 3.0, "effective_density_of_valence_states_at_300_K_per_cm3": 1.3e+20, "valence_top_at": "zone-boundary point k = (0.5, 0, 0)", "distance_to_the_next_valence_band_eV": 0.03}, "ground_state": {"method": "r²SCAN+rVV10", "program": "dft", "energy_above_hull_meV_per_atom": 93, "magnetic_order": "none"}, "run_times": {"this_property": ["r²SCAN+rVV10 single point with band energies, 6 runs (46 atoms, 20 k-points): from 17 s (bands at 38 k-points) to 2.0 min (bands at 320 k-points) on 16 vCPUs (AMD EPYC), summing to 4.6 min.", "BoltzTraP2, band interpolation and Boltzmann transport (46 atoms, 8 bands, 649 irreducible k-points): 17 s on 4 vCPUs (AMD EPYC).", "Together these used 75 vCPU-minutes."]}}